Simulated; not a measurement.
{"formula": "NaSb", "space_group": "P2_1/c", "property": "relaxed structure and ground state", "method": {"name": "SCAN", "program": "VASP 6.6.1", "in_general": "The crystal is relaxed with density functional theory in VASP, a plane-wave PAW code, using SCAN, a meta-GGA functional, with spin. DFT starts from a learned potential's guess (PET-MAD or PET-OMat) where that lies near the starting structure, and from the starting structure too where the guess goes far. A few collinear magnetic orders are tried wherever a moment survives, and the relaxation keeps the starting symmetry unless such an order lowers it. All this is at 0 K, for perfectly ordered crystals, without zero-point energy, spin–orbit coupling, a Hubbard U or long-range dispersion forces. VASP gives the energies, forces and stresses, and our own optimiser moves the atoms and the cell, with the stress corrected for the finite cutoff."}, "values": {"volume_Å3_per_atom": 29.28, "density_g_per_cm3": 4.11, "formation_energy_eV_per_atom": -0.394, "band_gap_eV": 0.57, "least_direct_gap_eV": 0.77, "magnetic_order": "none"}, "structure": {"cell": {"a": 6.737, "b": 6.307, "c": 12.409, "beta": 117.32}, "sites": [["Na", "4e", 0.2297, 0.1007, 0.3271], ["Na", "4e", 0.232, 0.6617, 0.5399], ["Sb", "4e", 0.2896, 0.1601, 0.6045], ["Sb", "4e", 0.3073, 0.5987, 0.297]], "relaxed_in": "SCAN", "starting_structure": "a measured one from the Crystallography Open Database", "before_relaxation": {"space_group": "P2_1/c", "cell": {"a": 6.8, "b": 6.34, "c": 12.48, "beta": 117.6}, "sites": [["Na", "4e", 0.2108, 0.1108, 0.3251], ["Na", "4e", 0.2179, 0.6725, 0.5409], ["Sb", "4e", 0.2932, 0.1599, 0.6051], ["Sb", "4e", 0.3076, 0.6006, 0.2954]]}}, "measured": ["Measured at an unlisted temperature: a = 6.800 Å, b = 6.340 Å, c = 12.480 Å and β = 117.60° (Wyckoff, Crystal Structures, volume 1, 1963; COD 9008950). The relaxed volume is 1.8% smaller. In the measured cell, the relaxed fractional coordinates put every atom within 0.14 Å of its measured place."], "notes_on_the_results": {"notes": ["Relaxed NaSb: space group P2_1/c, 16 atoms in the primitive cell, 29.28 Å³ per atom, 4.11 g/cm³", "Neighbours: Na1 has 6 Sb at 3.22 to 3.38 Å and 3 Na (1 at 3.55, 1 at 3.82 and 1 at 3.94 Å). Na2 has 6 Sb at 3.22 to 3.35 Å and 4 Na at 3.47 to 3.94 Å. Sb1 has 2 Sb at 2.85 Å (106° apart) and 6 Na at 3.22 to 3.38 Å. Sb2 has 2 Sb at 2.85 Å (109° apart) and 6 Na at 3.22 to 3.35 Å.", "DFT ends in this structure both from the starting structure and from a learned potential's guess.", "Formation energy: −0.394 eV per atom, from bcc Na (space group Im-3m) and rhombohedral Sb (space group R-3m).", "Magnetism: no moments survive from a start with parallel spins.", "Band gap (SCAN): 0.57 eV, indirect, from a point near k = (0.45, 0.39, 0.03) to a point near k = (0.29, 0.02, −0.06). The least direct gap is 0.77 eV, at a point near k = (0.26, 0, 0.04). Here k is in the reciprocal axes of the conventional cell."]}, "run_times": {"this_calculation": ["VASP, SCAN single point, 2 runs (16 atoms, 12 k-points, spin-polarised, light settings): 10 min each on 4 vCPUs (AMD EPYC).", "VASP, SCAN single point (16 atoms, 48 k-points): 4.7 min on 16 vCPUs (AMD EPYC).", "The learned potential PET-OMat, finite-difference Hessian to precondition DFT's relaxation, 2 runs (16 atoms): 11 s each on 4 vCPUs (AMD EPYC).", "VASP, SCAN relaxation, 2 runs (16 atoms, 7 steps): 19 min (12 k-points) and 37 min (24 k-points) on 16 vCPUs (AMD EPYC).", "VASP, SCAN single point with band energies (16 atoms, 48 k-points, bands at 252 k-points): 34 min on 16 vCPUs (AMD EPYC).", "Together these used 27 vCPU-hours."]}}